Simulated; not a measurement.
{"formula": "Cu2SF", "space_group": "R-3m", "property": "relaxed structure and formation energy", "method": {"name": "r²SCAN", "program": "dft", "known_error": "On compounds other than oxides and halides in our tests, it missed measured formation enthalpies by 0.06 eV per atom and volumes by 1.6% on average. Its competing phases and elements may have used any of our builds. Put on one zero, their energies agreed within 0.13 meV per atom in nine of ten, but about one magnetic run in fifty ended in another state."}, "notes": ["A learned potential took the relaxation's first steps, and DFT finished it. No distortion of lower symmetry was looked for, except any that an order of spins or orbitals brings, so the crystal may be unstable against one.", "The hull is built from a list of measured and predicted phases of these elements, in the same method. Most of those were relaxed by a learned potential and then loosely by DFT, which in a few left the potential's cell as it was.", "In our tests the cohesive energies of 22 transition metals missed by 0.4 eV per atom on average, and a compound carries its elements' errors in proportion.", "The states at the Fermi level are averaged over about 0.1 eV.", "The formation energy is relative to fcc Cu, orthorhombic S₈ and F₂ molecules."], "structure": {"cell": {"a": 3.66, "c": 16.957}, "sites": [["Cu", "6c", 0, 0, 0.3878], ["S", "3a", 0, 0, 0], ["F", "3b", 0, 0, 0.5]], "relaxed_in": "r²SCAN", "before_relaxation": {"source": "a calculated one from the Alexandria database", "space_group": "R-3m", "cell": {"a": 3.677, "c": 17.186}, "sites": [["Cu", "6c", 0, 0, 0.388], ["S", "3a", 0, 0, 0], ["F", "3b", 0, 0, 0.5]]}}, "values": {"formation_energy_eV_per_atom": -0.71, "energy_above_hull_meV_per_atom": 144, "cohesive_energy_eV_per_atom": 3.62, "band_gap_eV": 0.0, "states_at_fermi_level_per_eV_per_atom": 0.62, "unenhanced_sommerfeld_coefficient_mJ_per_K2_per_mol_of_atoms": 1.46, "density_g_per_cm3": 4.51, "volume_Å3_per_atom": 16.39, "magnetic_order": "none", "dimensions_of_bonding": 3, "is_polar": false, "nearest_neighbours_Å": {"Cu–F": 1.9, "Cu–S": 2.31}, "neighbours": {"Cu": "1 F at 1.90 Å, 3 S at 2.31 Å and 3 Cu at 2.81 Å [CuFS₃ tetrahedron, angles 105 to 114°]", "S": "6 Cu at 2.31 Å", "F": "2 Cu at 1.90 Å (180° apart)"}, "lowest_mixture_of_other_formulas": [{"formula": "Cu3S2", "space_group": "P-42_1m", "share_of_atoms": 0.625, "formation_energy_eV_per_atom": -0.267, "structure_is_by_analogy": true}, {"formula": "CuF2", "space_group": "P2_1/c", "share_of_atoms": 0.375, "formation_energy_eV_per_atom": -1.833, "structure_is_from": "the Materials Project"}], "energy_above_that_mixture_meV_per_atom": 144}, "notes_on_the_results": {"notes": ["Through its 3 S and 1 F, Cu shares edges with 3 Cu, and corners with 10 Cu (Cu–S/F–Cu 105 to 180°).", "Another structure of this formula, one from Alexandria in space group Imma, lies 62 meV per atom below the crystal. That structure has a formation energy of −0.772 eV per atom and 14.1 Å³ per atom, and is listed with 8 atoms in its primitive cell. On its own mesh of k-points, that structure's gap is zero in r²SCAN.", "No lower state came from starting with parallel or opposed spins."]}, "run_times": {"relaxation_and_ground_state": ["The learned potential PET-MAD, first guess at the structure, which DFT may not use (4 atoms): 12 s on 4 vCPUs (AMD EPYC).", "r²SCAN single point, 8 runs: from 4 s (4 atoms, 864 k-points, light settings) to 15 s (4 atoms, 864 k-points, spin-polarised, light settings) on 4 vCPUs, summing to 72 s.", "r²SCAN single point, 2 runs (8 atoms, 432 k-points, spin-polarised, light settings): 5 s each on 16 vCPUs (AMD EPYC).", "r²SCAN relaxation (4 atoms, 675 k-points, 7 steps): 21 s on 4 vCPUs (Intel Xeon).", "r²SCAN relaxation (4 atoms, 4,000 k-points, 5 steps): 14 s on 16 vCPUs (Intel Xeon).", "r²SCAN single point with band energies (4 atoms, 864 k-points, bands at 396 k-points): 8 s on 4 vCPUs (Intel Xeon).", "Together these used 14 vCPU-minutes."]}}